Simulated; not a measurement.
{"formula": "Y4SbTe3", "space_group": "Pm-3m", "property": "plasma frequency and Fermi velocity", "method": {"name": "r²SCAN+rVV10", "program": "The DFT code and BoltzTraP2 26.3.1", "known_error": "In our tests on 28 metals, its plasma frequencies missed the measured ones by 13% in the median and were mostly too high, most of all in the magnets Fe and FeSn, at 1.7 and 2.6 times the measured."}, "notes": ["BoltzTraP2 interpolated the bands from 56 irreducible k-points. The sums over the Fermi surface are at 300 K, without spin–orbit coupling. The plasma frequency is Drude's, unscreened. All electrons are taken to have one mean free path λ, which isn't calculated. Correlations that make electrons heavier are left out."], "structure": {"cell": {"a": 6.146}, "sites": [["Y", "1a", 0, 0, 0], ["Y", "3c", 0, 0.5, 0.5], ["Sb", "1b", 0.5, 0.5, 0.5], ["Te", "3d", 0.5, 0, 0]], "relaxed_in": "r²SCAN+rVV10", "starting_structure": "a calculated one from the Alexandria database"}, "values": {"plasma_frequency_eV": 4.98, "rms_fermi_velocity_1e5_m_per_s": 7.6, "resistivity_times_mean_free_path_1e-16_ohm_m2": 15.6}, "ground_state": {"method": "r²SCAN+rVV10", "program": "dft", "energy_above_hull_meV_per_atom": 14, "magnetic_order": "none"}, "notes_on_the_results": {"notes": ["On their own k-mesh, these sums have 0.48 states per eV and atom at the Fermi level."]}, "run_times": {"this_property": ["r²SCAN+rVV10 single point with band energies, 2 runs (8 atoms, 256 k-points): 14 s (bands at 28 k-points) and 17 s (bands at 56 k-points) on 4 vCPUs (AMD EPYC).", "r²SCAN+rVV10 single point with band energies (8 atoms, 256 k-points, bands at 320 k-points): 17 s on 16 vCPUs (AMD EPYC).", "BoltzTraP2, band interpolation and Boltzmann transport, 2 runs (8 atoms, 8 bands): 8 s (28 irreducible k-points) and 11 s (56 irreducible k-points) on 4 vCPUs (AMD EPYC).", "Together these used 7.9 vCPU-minutes."]}}